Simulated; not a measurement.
{"formula": "Pt8Al21", "space_group": "I4_1/a", "property": "orbital make-up of the electronic states", "method": {"name": "r²SCAN, with Löwdin's projections of the states", "program": "our DFT code", "known_error": "In our tests on 61 crystals, our DFT code and VASP agreed within 0.05 eV on a centre and 1 point on a share nine times in ten, but another choice of orbitals often changes a share by 10 to 60% of itself, and typically moves a centre by 0.1 eV, or by 0.3 for an early metal's d and 0.7 for a metal's p."}, "notes": ["Our DFT code projects the states on free atoms' orbitals, made orthogonal by Löwdin's method, and our own script averages over energy, so counts and shares are approximate.", "A shell's centre is the mean energy of the middle 80% of its filled states, over all its element's atoms, and its marks are the means around their 10% and 90% points. Its count includes its share of the bonds, so a formally empty shell has one too.", "Energies are from the Fermi level, and states are counted down to −12 eV, or −17 for Al 3p. A shell may have gaps between its marks, so its centre is a mean and needn't be a level. Weight in a distant band can pull a mark far out, and the centre too.", "Densities of states are of both spins, and are converged to about 5%, except beside narrow peaks and in dips. Those at the Fermi level are averaged over about 0.1 eV, so beside a steep edge they take in its tail.", "The rest of the states lies in shells that aren't named, such as most elements' outer s, or in no orbital, as between the atoms. Most metals' empty p shells aren't projected on, so their neighbours' counts and shares take in part of that weight.", "These states are calculated without spin–orbit coupling, which would split Pt 5d."], "structure": {"origin_choice": 2, "cell": {"a": 12.962, "c": 10.685}, "sites": [["Pt", "16f", 0.093, 0.119, 0.9703], ["Pt", "16f", 0.0984, 0.4648, 0.6672], ["Al", "4a", 0, 0.25, 0.125], ["Al", "16f", 0.0095, 0.4682, 0.1458], ["Al", "16f", 0.0532, 0.1599, 0.7241], ["Al", "16f", 0.0683, 0.1579, 0.3537], ["Al", "16f", 0.0884, 0.4981, 0.427], ["Al", "16f", 0.2093, 0.0306, 0.1501]], "relaxed_in": "r²SCAN", "starting_structure": "a calculated one from the Materials Project"}, "values": {"filled_shells": {"Pt 5d": {"electrons_per_atom": 9.0, "centre_eV": -4.98, "lower_mark_eV": -6.6, "upper_mark_eV": -3.1}, "Al 3p": {"electrons_per_atom": 2.2, "centre_eV": -4.65, "lower_mark_eV": -9.1, "upper_mark_eV": -1.1}}, "states_at_the_fermi_level_per_eV_per_atom": 0.21, "mean_states_per_eV_per_atom_in_ranges_from_the_fermi_level": {"−1.5 to 0 eV": 0.25, "−0.3 to 0 eV": 0.21, "0 to 0.3 eV": 0.17, "0 to 1.5 eV": 0.24}, "shares_at_the_fermi_level_percent": {"Al 3p": 57, "Pt 5d": 14, "the rest": 29}, "states_at_the_fermi_level_per_eV_per_atom_of_its_element": {"Pt 5d": 0.11, "Al 3p": 0.16}}, "ground_state": {"method": "r²SCAN", "program": "our DFT code", "energy_above_hull_meV_per_atom": 0, "magnetic_order": "none"}, "notes_on_the_results": {"notes": ["Within 1.5 eV of the Fermi level the density of states, per eV and atom and averaged over about 0.1 eV, is highest (0.37) at the lower end of that range. Within 1.5 eV of the Fermi level it is lowest (0.17) at +0.25 eV."]}, "run_times": {"this_property": ["Our DFT code, r²SCAN single point with density of states (58 atoms, 5×5×5 k-mesh, 8×8×8 k-mesh for the density of states): 6.3 min on 16 vCPUs (Intel Xeon)."]}}